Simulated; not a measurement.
{"formula": "Y4Ag3Al", "space_group": "P4/mmm", "property": "optical response and colour of a metal", "method": {"name": "r²SCAN", "program": "dft", "known_error": "In our tests on 21 metals, its reflectance near 633 nm missed the measured one by 4 percentage points in the median, but by 19 to 28 in copper, TiN and AuAl₂, and in an earlier test by 38 in VN."}, "notes": ["The spectrum is that of independent particles, without local fields or spin–orbit coupling. The free electrons' damping isn't calculated, but taken as 0.1 eV. The transitions between bands are smeared by 0.1 eV, and their lifetimes, which would smooth peaks and dips, are left out.", "A reflectance is a flat surface's at normal incidence, and the colour is that of its mirror reflection in daylight. They and ε are means over polarisations. The film is free-standing and has that mean ε, and the sunlight is AM1.5G. The sphere is far smaller than the wavelength, and a value for a range is a mean over photon energy.", "r²SCAN puts the filled d bands of Ag too high, so any transitions from them begin too low, in a true metal by some tenths of an eV.", "The lowest plasmon is taken as the first energy at which ε₁ rises through zero with an ε₂ under 2, or under 5 if that zero is sharp. The strongest peak of energy loss can lie far higher. Over 8 eV ε₁ often grazes zero, so the plasmon can be many eV wide, and another zero could have counted. Its energy hasn't been tested against measurement."], "values": {"unscreened_plasma_energy_of_free_electrons_eV": 3.71, "least_unscreened_plasma_energy_over_polarisations_eV": 3.16, "polarisation_of_plasmon_and_onset": "across c", "lowest_plasmon_eV": 11.65, "interband_onset_eV": null, "reflectance_percent": {"450 nm": 41, "550 nm": 51, "633 nm": 54, "650 nm": 54}, "permittivity_at_633_nm": {"ε1": -3.7, "ε2": 14}, "interband_ε2": {"0.5 eV": 75, "0.75 eV": 48, "1 eV": 21, "1.25 eV": 19, "1.5 eV": 16, "2 eV": 13, "3 eV": 8.9, "5 eV": 4.6}, "plasmonic_quality_−ε1/ε2_at_633_nm": 0.27, "colour_CIELAB": {"L*": 76, "a*": 0, "b*": 10, "C*": 10}, "sunlight_absorbed_by_an_opaque_piece_percent": 43, "daylight_through_a_10_nm_film_percent": 36, "width_of_hyperbolic_range_eV": 0.0, "absorption_of_a_small_sphere_in_water_um2_per_um3": {"400 to 700 nm": 24, "700 to 1350 nm": 7.5}, "mean_interband_ε2_from_800_to_2500_nm": 33}, "structure": {"cell": {"a": 3.608, "c": 14.619}, "sites": [["Y", "2g", 0, 0, 0.125], ["Y", "2g", 0, 0, 0.3747], ["Ag", "1c", 0.5, 0.5, 0], ["Ag", "2h", 0.5, 0.5, 0.2511], ["Al", "1d", 0.5, 0.5, 0.5]], "relaxed_in": "r²SCAN", "starting_structure": "a calculated one from the Alexandria database"}, "ground_state": {"method": "r²SCAN", "program": "dft", "energy_above_hull_meV_per_atom": 6, "magnetic_order": "none"}, "notes_on_the_results": {"notes": ["The free electrons' plasma energy is 3.71 eV (4.0 across c and 3.2 along c). The plasmon is given for light polarised across c, where the crystal conducts best. That polarisation's ε₁ first rises through zero at 2.88 eV, but with an ε₂ of 8.7 that is too damped to count as a plasmon. The lowest zero that is sharp, or has little loss, is the plasmon at 11.65 eV.", "Up to 8 eV, the mean ε₂ of the transitions between bands has a local peak of 6.4 at 5.8 eV. For light polarised across c, the ε₂ of the transitions between bands is already over 1 at 0.3 eV, the lowest energy that is looked at, so no onset is given. A clear window, in which it stays under 1 just above the plasmon, is looked for only where the plasmon lies under 5 eV.", "Between 0.5 and 5 eV, a small sphere of it in water absorbs with its most prominent peak at 4.88 eV, where its cross-section for each volume is 85 μm² per μm³ and ε is −0.78 + 4.4i for the polarisation that absorbs most. The sphere's plasmon needs ε₁ near −3.5 and a small ε₂.", "From 3.00 eV to 3.48 eV, ε₁ is negative for one polarisation and positive for another, and that is the widest of several such stretches. But to count as hyperbolic it has to be larger in size than ε₂ in both, and no such range is 0.05 eV wide. Within that stretch it comes nearest at 3.32 eV, where ε is −0.62 + 8.4i across c and 0.63 + 8.4i along c."]}, "run_times": {"this_property": ["r²SCAN single point with independent-particle optics (8 atoms, 288 k-points, 129 bands, k·p interpolation between the k-points): 75 s on 4 vCPUs (AMD EPYC)."]}}